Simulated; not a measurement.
{"material": "amorphous P₀.₉Nb₀.₁O₂.₅ on monolayer MoSe₂", "family": "amorphous insulators on monolayer channels", "design": {"channel": "MoSe2", "host": "P", "guest": "Nb", "share": 0.1, "nitrogen": 0}, "what": "one periodic stack of amorphous P₀.₉Nb₀.₁O₂.₅ and monolayer MoSe₂, with two interfaces", "formula": "Mo12Nb4H8O99P34Se24", "method": "A stack is periodic, with one perfect trigonal prismatic sheet of 12 formula units between the two faces of a film of the insulator. The film was melted and quenched alone by the learned potential PET-MAD, with every mass set to 25 u, and four hydrogens on each face, which extra anions balance (two H₂O in an oxide). Restraints kept it within 21 Å, the anions apart, and each hydrogen on an anion near its face. That potential, with D3's dispersion, laid the sheet on the film and set the stack's height. Then r²SCAN+rVV10 relaxed its atoms for up to about eight steps at Γ, and r²SCAN at one other k-point lined up the sheet and the film's middle by the potentials at their atoms. The insulator's edges are medians over 6 cells of the glass alone, which PET-MAD quenched and r²SCAN relaxed. They are from PBE0 with 1/ε∞ of exact exchange, in one snapshot of PET-MAD's zero-point and 300 K vibrations. The sheet is cut from the 2H crystal, as r²SCAN+rVV10 relaxes that. Its edges are the free sheet's in HSE06, each moved as spin–orbit coupling moves r²SCAN's. The code is our DFT code, but for the crystal, the spin–orbit shifts and the glass's ε∞, which are VASP's.", "check_against_measurements": {"summary": "This method failed its check, against 20 barriers for holes by photoemission on MoS₂ and WS₂ of one or more layers. A change of insulator was 1.31 eV off (root mean square), where 0.5 was allowed and predicting no change gives 1.28. The values were 1.0 eV off, and the worst, one each of TiO₂ and ZnO, 2.5 eV. Three changes of channel on silica were 0.95 eV off, against 0.57. Six conduction edges by internal photoemission were from 0.4 eV too low to 1.4 eV too high. These figures are from before hydrogen was tethered to the anions in the melt. The channel's gap, which the barrier for electrons subtracts, is unchecked, as are the density, the permittivity and the bonds.", "properties": {}}, "caveats": ["The barriers rest on the dipoles of the film's faces, which the potential and the assumed amount of hydrogen set, and the standard errors leave that out. The potential feels no long-range field, and nothing keeps a film unpolarised. So a stack's barriers are for the film's middle, between faces whose own can differ by 2 eV. An insulator that is grown on a sheet may meet it quite differently, and its screening of the sheet's gap isn't included.", "A stack has a gap if r²SCAN gives it over 0.3 eV at its one k-point. The others are averaged in, and the mean is unsound if they are the majority.", "By our own rule, a cell is partly crystallised if its cations' strongest Bragg peak is over half a perfect crystal's. Glassy ones have 0.15 to 0.4 of it, and some lie between.", "The hybrid's gaps of these glasses can miss those of real films by about 2 eV either way. Silica's is 9.9 eV against a measured 8.9 (Afanas'ev and Stesmans, 2000).", "The quick quench leaves defects in some films, such as molecules of water, or silicon with under four anions."], "this_stack": {"electron_barrier_ev": null, "hole_barrier_ev": null, "r2scan_gap_at_one_k_point_ev": 0.084}, "mean_of_all_stacks": {"electron_barrier_ev": null, "hole_barrier_ev": null, "percent_with_a_gap": 6.25}, "partly_crystallised": false, "strongest_bragg_peak_of_the_cations": 0.223, "closest_pair_across_without_hydrogen": {"atoms": "Se–O", "angstrom": 3.07}, "hydrogens_on_no_anion": 0, "oxygens_with_two_or_more_hydrogens": 0, "quench_ps": 14.7, "structure_from_learned_potential": {"lattice_angstrom": [[11.46, 0.0, 0.0], [-5.73, 9.924, 0.0], [0.0, 0.0, 27.112]], "sites_fractional": [["Mo", 0.1628, 0.6595, 0.0603], ["Se", 0.8282, 0.3251, 0.9991], ["Se", 0.8291, 0.3246, 0.1212], ["Mo", 0.3293, 0.9919, 0.0605], ["Se", 0.9956, 0.6582, 0.9996], ["Se", 0.9957, 0.6585, 0.1216], ["Mo", 0.1621, 0.1573, 0.0594], ["Se", 0.829, 0.824, 0.9991], ["Se", 0.829, 0.826, 0.1211], ["Mo", 0.3292, 0.4917, 0.0598], ["Se", 0.9953, 0.158, 0.9981], ["Se", 0.9955, 0.1567, 0.12], ["Mo", 0.4962, 0.826, 0.0606], ["Se", 0.1617, 0.4922, 0.9995], ["Se", 0.1616, 0.4909, 0.1201], ["Mo", 0.4951, 0.3246, 0.0604], ["Se", 0.1627, 0.9905, 0.9989], ["Se", 0.162, 0.9919, 0.121], ["Mo", 0.6621, 0.6588, 0.0605], ["Se", 0.3295, 0.3252, 0.9987], ["Se", 0.3276, 0.3241, 0.1208], ["Mo", 0.8287, 0.9911, 0.0595], ["Se", 0.4962, 0.6595, 0.9992], ["Se", 0.4949, 0.6583, 0.1215], ["Mo", 0.662, 0.1582, 0.0602], ["Se", 0.3303, 0.8264, 0.9998], ["Se", 0.329, 0.8254, 0.1219], ["Mo", 0.8285, 0.4915, 0.0604], ["Se", 0.4954, 0.1583, 0.9992], ["Se", 0.4959, 0.1586, 0.1214], ["Mo", 0.9958, 0.825, 0.0603], ["Se", 0.6617, 0.492, 0.9998], ["Se", 0.6618, 0.4916, 0.1215], ["Mo", 0.9946, 0.3236, 0.0598], ["Se", 0.6614, 0.9916, 0.9989], ["Se", 0.6635, 0.9926, 0.1212], ["P", 0.0311, 0.1371, 0.734], ["O", 0.1614, 0.6701, 0.3758], ["P", 0.4049, 0.7889, 0.4567], ["O", 0.7683, 0.2043, 0.7792], ["O", 0.0994, 0.7408, 0.2953], ["O", 0.3498, 0.0434, 0.669], ["P", 0.9415, 0.4604, 0.6667], ["O", 0.5848, 0.1238, 0.4221], ["P", 0.8637, 0.4428, 0.8565], ["O", 0.3307, 0.6215, 0.5898], ["O", 0.4826, 0.6132, 0.8411], ["P", 0.747, 0.5757, 0.2851], ["O", 0.812, 0.1476, 0.311], ["P", 0.9576, 0.2154, 0.3144], ["O", 0.3663, 0.8855, 0.4371], ["O", 0.1657, 0.2694, 0.7135], ["O", 0.9938, 0.2983, 0.2105], ["O", 0.3485, 0.9335, 0.8699], ["O", 0.2136, 0.3355, 0.2483], ["P", 0.2416, 0.9159, 0.7002], ["P", 0.009, 0.5076, 0.5027], ["O", 0.5604, 0.9768, 0.7116], ["O", 0.8162, 0.3842, 0.6303], ["P", 0.9139, 0.2954, 0.7546], ["O", 0.614, 0.1967, 0.5919], ["O", 0.9329, 0.3667, 0.4788], ["P", 0.9806, 0.7362, 0.6509], ["O", 0.1952, 0.634, 0.8151], ["O", 0.7015, 0.5574, 0.3439], ["P", 0.4487, 0.1987, 0.6806], ["O", 0.8829, 0.3816, 0.7167], ["O", 0.9024, 0.7876, 0.6792], ["O", 0.9398, 0.5969, 0.6767], ["P", 0.7512, 0.7034, 0.4671], ["O", 0.5771, 0.699, 0.3569], ["O", 0.3501, 0.6632, 0.4215], ["P", 0.2919, 0.0684, 0.512], ["O", 0.2556, 0.9171, 0.3593], ["O", 0.2548, 0.2155, 0.3177], ["O", 0.136, 0.8328, 0.6575], ["O", 0.957, 0.7201, 0.5966], ["O", 0.0078, 0.7624, 0.3753], ["Nb", 0.0315, 0.7548, 0.5264], ["O", 0.1818, 0.6947, 0.9046], ["P", 0.1133, 0.3111, 0.4091], ["O", 0.1398, 0.0942, 0.608], ["O", 0.4534, 0.2627, 0.6275], ["O", 0.0408, 0.104, 0.7846], ["O", 0.5054, 0.2469, 0.2608], ["O", 0.8431, 0.7951, 0.4222], ["O", 0.4091, 0.8766, 0.7864], ["O", 0.4145, 0.1427, 0.5479], ["O", 0.8412, 0.2538, 0.5611], ["P", 0.2497, 0.6434, 0.5545], ["P", 0.0024, 0.8693, 0.4134], ["O", 0.4441, 0.4464, 0.3355], ["O", 0.3619, 0.7379, 0.5086], ["Nb", 0.4278, 0.0691, 0.3999], ["O", 0.395, 0.4765, 0.6961], ["O", 0.4217, 0.2479, 0.3825], ["O", 0.7767, 0.2817, 0.8663], ["O", 0.6199, 0.6006, 0.2748], ["O", 0.1735, 0.7165, 0.5644], ["O", 0.9324, 0.5349, 0.5418], ["O", 0.2259, 0.5036, 0.8863], ["O", 0.1427, 0.5098, 0.5241], ["O", 0.3432, 0.0988, 0.4597], ["P", 0.1373, 0.7821, 0.3472], ["O", 0.9278, 0.1904, 0.7219], ["O", 0.9954, 0.0328, 0.6924], ["O", 0.6033, 0.089, 0.2513], ["O", 0.0058, 0.2218, 0.3707], ["O", 0.875, 0.708, 0.2764], ["P", 0.319, 0.3484, 0.7255], ["O", 0.3052, 0.8233, 0.7049], ["O", 0.5797, 0.2378, 0.7009], ["O", 0.6221, 0.5946, 0.4504], ["O", 0.1354, 0.4572, 0.405], ["O", 0.5774, 0.0793, 0.834], ["O", 0.068, 0.856, 0.4597], ["O", 0.8539, 0.4845, 0.807], ["O", 0.1908, 0.9476, 0.7439], ["O", 0.7892, 0.0689, 0.8534], ["O", 0.3583, 0.2376, 0.712], ["P", 0.1693, 0.1926, 0.2675], ["O", 0.0677, 0.4753, 0.6492], ["O", 0.7657, 0.1394, 0.6442], ["O", 0.0557, 0.0028, 0.3914], ["O", 0.1903, 0.5433, 0.2331], ["O", 0.2273, 0.9242, 0.5287], ["P", 0.4912, 0.1093, 0.2742], ["O", 0.9908, 0.1274, 0.5428], ["P", 0.0734, 0.055, 0.5604], ["P", 0.2428, 0.5962, 0.3775], ["O", 0.5943, 0.3934, 0.5524], ["P", 0.4464, 0.8545, 0.7296], ["O", 0.6238, 0.8059, 0.7913], ["O", 0.5634, 0.8556, 0.4534], ["P", 0.7023, 0.9311, 0.4819], ["P", 0.7601, 0.2335, 0.6106], ["O", 0.8164, 0.0418, 0.4508], ["O", 0.1839, 0.0966, 0.2369], ["O", 0.7036, 0.0169, 0.5251], ["P", 0.3492, 0.308, 0.3585], ["P", 0.4513, 0.9309, 0.8388], ["O", 0.2987, 0.5746, 0.3332], ["P", 0.58, 0.7653, 0.8434], ["O", 0.6946, 0.804, 0.8819], ["P", 0.1587, 0.5842, 0.8653], ["O", 0.2559, 0.329, 0.3963], ["O", 0.7347, 0.453, 0.2629], ["O", 0.4305, 0.7151, 0.7281], ["O", 0.3567, 0.3972, 0.7786], ["O", 0.7307, 0.8183, 0.4973], ["O", 0.6383, 0.5933, 0.7483], ["O", 0.3577, 0.0019, 0.2506], ["O", 0.9959, 0.9115, 0.5412], ["O", 0.0206, 0.1339, 0.2888], ["P", 0.8532, 0.9071, 0.6696], ["Nb", 0.4984, 0.6008, 0.7598], ["O", 0.7424, 0.8664, 0.704], ["P", 0.737, 0.1523, 0.8339], ["Nb", 0.8929, 0.1854, 0.5068], ["O", 0.0464, 0.3653, 0.2988], ["O", 0.8409, 0.677, 0.5009], ["P", 0.5829, 0.5901, 0.3328], ["O", 0.0216, 0.366, 0.7899], ["P", 0.528, 0.2658, 0.5779], ["O", 0.8052, 0.4954, 0.8984], ["O", 0.0638, 0.634, 0.4704], ["P", 0.1065, 0.3992, 0.2402], ["O", 0.0028, 0.4753, 0.8789], ["O", 0.1963, 0.1275, 0.5179], ["O", 0.0699, 0.2532, 0.4587], ["O", 0.5046, 0.8416, 0.8649], ["O", 0.4957, 0.0952, 0.33], ["O", 0.8552, 0.9272, 0.6161], ["H", 0.9725, 0.7179, 0.2827], ["H", 0.2897, 0.0297, 0.2451], ["H", 0.6822, 0.1115, 0.2727], ["H", 0.6008, 0.329, 0.2611], ["H", 0.3008, 0.5153, 0.8657], ["H", 0.2394, 0.7878, 0.891], ["H", 0.7597, 0.9009, 0.8783], ["H", 0.7472, 0.5245, 0.8836]]}, "structure_after_r2scan": {"lattice_angstrom": [[11.46, 0.0, 0.0], [-5.73, 9.924, 0.0], [0.0, 0.0, 27.112]], "sites_fractional": [["Mo", 0.149, 0.6501, 0.0633], ["Se", 0.8148, 0.3159, 0.0016], ["Se", 0.8143, 0.3156, 0.1243], ["Mo", 0.3157, 0.9829, 0.0633], ["Se", 0.9825, 0.6496, 0.002], ["Se", 0.9821, 0.6489, 0.125], ["Mo", 0.1487, 0.1488, 0.0627], ["Se", 0.8159, 0.8155, 0.0019], ["Se", 0.8152, 0.8159, 0.1245], ["Mo", 0.3158, 0.4826, 0.0624], ["Se", 0.9819, 0.1489, 0.0013], ["Se", 0.9823, 0.1485, 0.1242], ["Mo", 0.4819, 0.8159, 0.0633], ["Se", 0.1473, 0.4826, 0.0021], ["Se", 0.1488, 0.4815, 0.1231], ["Mo", 0.4818, 0.3158, 0.0628], ["Se", 0.1486, 0.9816, 0.0017], ["Se", 0.1487, 0.9825, 0.1244], ["Mo", 0.6483, 0.6496, 0.0631], ["Se", 0.3152, 0.3155, 0.0012], ["Se", 0.3153, 0.316, 0.1238], ["Mo", 0.8156, 0.9825, 0.0629], ["Se", 0.4823, 0.6502, 0.0013], ["Se", 0.4813, 0.6487, 0.1244], ["Mo", 0.6483, 0.1493, 0.0629], ["Se", 0.3161, 0.8168, 0.0022], ["Se", 0.3156, 0.8163, 0.1249], ["Mo", 0.8155, 0.4828, 0.0631], ["Se", 0.4817, 0.149, 0.0015], ["Se", 0.4823, 0.1499, 0.1245], ["Mo", 0.9821, 0.8154, 0.0634], ["Se", 0.6486, 0.4832, 0.0019], ["Se", 0.6484, 0.4826, 0.1243], ["Mo", 0.9806, 0.3145, 0.063], ["Se", 0.6484, 0.9823, 0.0017], ["Se", 0.6492, 0.9829, 0.1244], ["P", 0.0129, 0.1268, 0.7321], ["O", 0.1741, 0.6696, 0.3718], ["P", 0.4138, 0.7934, 0.4554], ["O", 0.7585, 0.2055, 0.7778], ["O", 0.1071, 0.7401, 0.2932], ["O", 0.3468, 0.0425, 0.6674], ["P", 0.9375, 0.4586, 0.6655], ["O", 0.5861, 0.1368, 0.4286], ["P", 0.859, 0.4365, 0.8569], ["O", 0.3354, 0.6261, 0.5892], ["O", 0.4759, 0.606, 0.8387], ["P", 0.7653, 0.5851, 0.2879], ["O", 0.8246, 0.1472, 0.3168], ["P", 0.9707, 0.2202, 0.3163], ["O", 0.3742, 0.8894, 0.4358], ["O", 0.1491, 0.2597, 0.7133], ["O", 0.9675, 0.3103, 0.2163], ["O", 0.3401, 0.9204, 0.8688], ["O", 0.1994, 0.3437, 0.2377], ["P", 0.2411, 0.9194, 0.7003], ["P", 0.0169, 0.5137, 0.5012], ["O", 0.5569, 0.982, 0.7133], ["O", 0.813, 0.3848, 0.6287], ["P", 0.9036, 0.2905, 0.7531], ["O", 0.613, 0.1985, 0.5893], ["O", 0.9402, 0.3745, 0.4767], ["P", 0.9782, 0.7366, 0.6498], ["O", 0.1976, 0.6208, 0.8158], ["O", 0.7322, 0.5852, 0.3477], ["P", 0.4399, 0.2002, 0.6764], ["O", 0.8759, 0.3798, 0.7152], ["O", 0.893, 0.7821, 0.6767], ["O", 0.9386, 0.597, 0.675], ["P", 0.7642, 0.7107, 0.4645], ["O", 0.6011, 0.7225, 0.3553], ["O", 0.3635, 0.6702, 0.4195], ["P", 0.2977, 0.0791, 0.5089], ["O", 0.2669, 0.9171, 0.3562], ["O", 0.2682, 0.2791, 0.3151], ["O", 0.1312, 0.8351, 0.659], ["O", 0.9652, 0.7257, 0.595], ["O", 0.0205, 0.7634, 0.3747], ["Nb", 0.0425, 0.7631, 0.5249], ["O", 0.1652, 0.68, 0.9036], ["P", 0.1294, 0.3161, 0.4112], ["O", 0.1416, 0.0916, 0.6082], ["O", 0.4402, 0.2529, 0.6214], ["O", 0.0187, 0.0872, 0.7821], ["O", 0.5276, 0.2547, 0.269], ["O", 0.8586, 0.804, 0.4206], ["O", 0.4023, 0.8639, 0.7856], ["O", 0.4342, 0.1679, 0.5364], ["O", 0.8417, 0.2619, 0.5584], ["P", 0.2566, 0.6485, 0.5531], ["P", 0.0171, 0.8741, 0.4113], ["O", 0.4773, 0.4662, 0.351], ["O", 0.3695, 0.7418, 0.507], ["Nb", 0.4349, 0.0715, 0.3995], ["O", 0.3704, 0.4714, 0.6943], ["O", 0.4132, 0.2324, 0.3734], ["O", 0.7653, 0.2745, 0.8654], ["O", 0.6298, 0.5972, 0.2785], ["O", 0.1837, 0.7258, 0.562], ["O", 0.9426, 0.5426, 0.5408], ["O", 0.2212, 0.4944, 0.8892], ["O", 0.1506, 0.5157, 0.5225], ["O", 0.3322, 0.0975, 0.4546], ["P", 0.1481, 0.7827, 0.3452], ["O", 0.9108, 0.1811, 0.7203], ["O", 0.9819, 0.0277, 0.6888], ["O", 0.6246, 0.0969, 0.2532], ["O", 0.0296, 0.2262, 0.3713], ["O", 0.8896, 0.7131, 0.2744], ["P", 0.3028, 0.3426, 0.7234], ["O", 0.3025, 0.8251, 0.704], ["O", 0.5725, 0.2469, 0.6966], ["O", 0.6368, 0.6016, 0.4464], ["O", 0.1512, 0.4623, 0.4056], ["O", 0.5672, 0.0718, 0.8316], ["O", 0.0812, 0.8625, 0.4583], ["O", 0.8482, 0.4811, 0.8079], ["O", 0.1955, 0.956, 0.7442], ["O", 0.7804, 0.0628, 0.8489], ["O", 0.3449, 0.2366, 0.7053], ["P", 0.1831, 0.2184, 0.2642], ["O", 0.0629, 0.4711, 0.6484], ["O", 0.7639, 0.1392, 0.6404], ["O", 0.071, 0.0061, 0.3881], ["O", 0.1746, 0.5549, 0.2371], ["O", 0.2396, 0.9378, 0.5289], ["P", 0.5137, 0.1153, 0.2777], ["O", 0.9946, 0.1304, 0.5441], ["P", 0.0773, 0.0586, 0.5601], ["P", 0.2568, 0.5973, 0.3758], ["O", 0.61, 0.4109, 0.5572], ["P", 0.4438, 0.8546, 0.7287], ["O", 0.6124, 0.7967, 0.7879], ["O", 0.572, 0.8608, 0.453], ["P", 0.7106, 0.9349, 0.4818], ["P", 0.76, 0.236, 0.6076], ["O", 0.8229, 0.046, 0.4502], ["O", 0.2188, 0.1271, 0.2408], ["O", 0.7113, 0.0164, 0.5258], ["P", 0.3619, 0.3226, 0.3595], ["P", 0.4446, 0.9218, 0.8378], ["O", 0.3143, 0.5701, 0.3331], ["P", 0.5747, 0.7579, 0.8409], ["O", 0.692, 0.7938, 0.8774], ["P", 0.1533, 0.5714, 0.8658], ["O", 0.2733, 0.3315, 0.4031], ["O", 0.7536, 0.4565, 0.2724], ["O", 0.4289, 0.7164, 0.7223], ["O", 0.3457, 0.3873, 0.7763], ["O", 0.7403, 0.8216, 0.495], ["O", 0.6189, 0.5832, 0.7432], ["O", 0.379, 0.012, 0.2537], ["O", 0.004, 0.9169, 0.5383], ["O", 0.0341, 0.1444, 0.2869], ["P", 0.8442, 0.9014, 0.6645], ["Nb", 0.4831, 0.5951, 0.7577], ["O", 0.7277, 0.8595, 0.6961], ["P", 0.7271, 0.1476, 0.8323], ["Nb", 0.8996, 0.1907, 0.5059], ["O", 0.0543, 0.371, 0.3022], ["O", 0.852, 0.6821, 0.4985], ["P", 0.6074, 0.6078, 0.337], ["O", 0.0158, 0.3593, 0.7867], ["P", 0.5338, 0.2746, 0.5755], ["O", 0.8109, 0.4923, 0.9006], ["O", 0.0724, 0.6408, 0.469], ["P", 0.0918, 0.4097, 0.241], ["O", 0.9972, 0.4577, 0.876], ["O", 0.203, 0.137, 0.5186], ["O", 0.0804, 0.2603, 0.4607], ["O", 0.5042, 0.837, 0.8633], ["O", 0.5172, 0.0905, 0.3334], ["O", 0.8544, 0.9203, 0.6108], ["H", 0.9992, 0.726, 0.2812], ["H", 0.3191, 0.0478, 0.2456], ["H", 0.7044, 0.1189, 0.2738], ["H", 0.624, 0.3377, 0.2696], ["H", 0.2986, 0.5079, 0.8698], ["H", 0.2257, 0.7734, 0.8916], ["H", 0.7562, 0.8912, 0.8759], ["H", 0.7522, 0.5246, 0.8893]]}, "definitions": "The barrier for holes is the channel's valence edge less the insulator's, and that for electrons is the insulator's conduction edge less the channel's. By our own rule, the glass's valence edge passes over one filled level for every 20 anions, which in oxides usually puts it 0.2 to 0.7 eV under the highest, and with nitrogen can put it further. Its conduction edge passes over up to as many empty levels that are spread over fewer than ten atoms.", "notes_on_the_results": {"why_null": "Most of this design's stacks have no gap, so charge can cross their interfaces and pin the line-up. The mean barriers are left null, as are those of each stack with no gap."}, "run_times": ["r²SCAN and HSE06 on the channel in our DFT code, 2 runs (3 to 12 atoms): 10 to 58 s each on 16 vCPUs (AMD EPYC).", "melt, quench and vibrations of the glass with PET-MAD, 6 runs (105 atoms): 2,076 to 3,043 s each on 4 vCPUs (AMD EPYC).", "r²SCAN relaxation of the glass in our DFT code, 6 runs (105 atoms): 503 to 1,063 s each on 16 vCPUs (AMD EPYC, Intel Xeon).", "levels of the glass in our DFT code, once with HSE06 and twice with dielectric-dependent PBE0, 6 runs (105 atoms): 266 to 417 s each on 16 vCPUs (AMD EPYC, Intel Xeon).", "melt and quench of the film with PET-MAD, 16 runs (145 atoms): 1,840 to 4,997 s each on 4 vCPUs (AMD EPYC).", "relaxation of the sheet on the film with PET-MAD and D3, 16 runs (181 atoms): 551 to 871 s each on 4 vCPUs (AMD EPYC).", "r²SCAN+rVV10 relaxation of the stack in our DFT code, 16 runs (181 atoms): 89 to 230 s each on 16 vCPUs (AMD EPYC, Intel Xeon)."]}